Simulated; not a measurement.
{"formula": "Pd4Pt2Ga", "space_group": "P1", "property": "orbital make-up of the electronic states", "method": {"name": "r²SCAN, with Löwdin's projections of the states", "program": "our DFT code", "known_error": "In our tests on 61 crystals, our DFT code and VASP agreed within 0.05 eV on a centre and 1 point on a share nine times in ten, but another choice of orbitals often changes a share by 10 to 60% of itself, and typically moves a centre by 0.1 eV, or by 0.3 for an early metal's d and 0.7 for a metal's p."}, "notes": ["Our DFT code projects the states on free atoms' orbitals, made orthogonal by Löwdin's method, and our own script averages over energy, so counts and shares are approximate.", "A shell's centre is the mean energy of the middle 80% of its filled states, over all its element's atoms, and its marks are the means around their 10% and 90% points. Its count includes its share of the bonds, so a formally empty shell has one too.", "Energies are from the Fermi level, and states are counted down to −12 eV, or −17 for Ga 4s and Ga 4p. A shell may have gaps between its marks, so its centre is a mean and needn't be a level. Weight in a distant band can pull a mark far out, and the centre too.", "Densities of states are of both spins, and are converged to about 5%, except beside narrow peaks and in dips. Those at the Fermi level are averaged over about 0.1 eV, so beside a steep edge they take in its tail.", "The rest of the states lies in shells that aren't named, such as most elements' outer s, or in no orbital, as between the atoms. Most metals' empty p shells aren't projected on, so their neighbours' counts and shares take in part of that weight.", "These states are calculated without spin–orbit coupling, which would split Pt 5d."], "structure": {"cell": {"a": 5.519, "b": 6.214, "c": 7.184, "alpha": 106.12, "beta": 110.43, "gamma": 102.27}, "sites": [["Pd", "1a", 0, 0, 0], ["Pd", "1a", 0.0608, 0.5584, 0.8463], ["Pd", "1a", 0.2704, 0.2818, 0.4517], ["Pd", "1a", 0.4948, 0.9853, 0.9958], ["Pd", "1a", 0.6286, 0.1426, 0.7168], ["Pd", "1a", 0.6914, 0.7009, 0.5689], ["Pd", "1a", 0.7602, 0.2748, 0.4194], ["Pd", "1a", 0.8446, 0.8497, 0.2841], ["Pt", "1a", 0.197, 0.714, 0.5698], ["Pt", "1a", 0.3453, 0.8494, 0.2837], ["Pt", "1a", 0.4182, 0.4168, 0.1107], ["Pt", "1a", 0.9293, 0.4256, 0.1428], ["Ga", "1a", 0.1032, 0.1153, 0.706], ["Ga", "1a", 0.5871, 0.5832, 0.8593]], "relaxed_in": "r²SCAN", "starting_structure": "a calculated one from the Alexandria database"}, "values": {"filled_shells": {"Pd 4d": {"electrons_per_atom": 9.3, "centre_eV": -2.75, "lower_mark_eV": -5.0, "upper_mark_eV": -0.7}, "Pt 5d": {"electrons_per_atom": 9.0, "centre_eV": -3.09, "lower_mark_eV": -5.4, "upper_mark_eV": -0.6}, "Ga 4s": {"electrons_per_atom": 1.1, "centre_eV": -7.23, "lower_mark_eV": -8.9, "upper_mark_eV": -2.1}, "Ga 4p": {"electrons_per_atom": 2.0, "centre_eV": -4.11, "lower_mark_eV": -6.5, "upper_mark_eV": -1.3}}, "states_at_the_fermi_level_per_eV_per_atom": 0.99, "mean_states_per_eV_per_atom_in_ranges_from_the_fermi_level": {"−1.5 to 0 eV": 1.35, "−0.3 to 0 eV": 1.25, "0 to 0.3 eV": 0.66, "0 to 1.5 eV": 0.4}, "shares_at_the_fermi_level_percent": {"Pd 4d": 53, "Pt 5d": 38, "Ga 4p": 2, "Ga 4s": 1, "the rest": 5}, "states_at_the_fermi_level_per_eV_per_atom_of_its_element": {"Pd 4d": 0.92, "Pt 5d": 1.32, "Ga 4s": 0.084, "Ga 4p": 0.16}}, "ground_state": {"method": "r²SCAN", "program": "our DFT code", "energy_above_hull_meV_per_atom": 17, "magnetic_order": "none"}, "notes_on_the_results": {"notes": ["Within 1.5 eV of the Fermi level the density of states, per eV and atom and averaged over about 0.1 eV, is highest (1.61) at the lower end of that range. Within 1.5 eV of the Fermi level it is lowest (0.30) at +1.25 eV."]}, "run_times": {"this_property": ["Our DFT code, r²SCAN single point with density of states (14 atoms, 336 k-points, 1,848-point k-mesh for the density of states): 12 min on 16 vCPUs (Intel Xeon)."]}}